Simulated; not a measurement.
{"series": "Loss of OMe from MCl3(OMe) as a radical, in the gas", "what_changes": "the central atom, M", "about": "These values are gathered from the members' own records, and the series may have further members that aren't given here. A pair of members is compared in the methods that have both. The methods disagree on it if two put it in opposite orders, each by more than any stated margin, and it's otherwise too close to tell if one is within that margin. Signs are counted likewise. A percentage is null where the mean size is within the margin. Agreement between methods doesn't show that they're right.", "quantities": [{"quantity": "the reaction's enthalpy at 298 K, in kJ/mol", "methods_and_checks": [{"for": ["TiCl3(OMe)", "ZrCl3(OMe)", "HfCl3(OMe)"], "about": "Single points, in Gaussian bases, on PBE0-D3(BJ) structures, with shared vibrational and spin–orbit terms. CCSD(T) is in a triple-zeta basis, with MP2's correction to quadruple zeta. A member may never have been made. The check that follows covers only the members that are marked as within it. On 30 measured transition metals' bond enthalpies (nearly all to F, Cl or methyl, and none of them to Zr or Hf), ωB97M-V is off by a mean of 18 kJ/mol (4.8%), and passes the marks that were set beforehand."}, {"for": ["SiCl3(OMe)", "GeCl3(OMe)", "SnCl3(OMe)"], "about": "Single points, in Gaussian bases, on PBE0-D3(BJ) structures, with shared vibrational and spin–orbit terms. CCSD(T) is in a triple-zeta basis, with MP2's correction to quadruple zeta. A member may never have been made. The check that follows covers only the members that are marked as within it. On 36 measured main-group bond enthalpies (nearly all to H, halogens or alkyls, and none of them to Ga or In), ωB97M-V is off by a mean of 10 kJ/mol (3.1%), and passes the marks that were set beforehand."}], "members": [{"member": "TiCl3(OMe)", "note": "ωB97M-V's reaction energy is 39 kJ/mol below CCSD(T)'s 422 (both electronic), so the main value is unsure.", "ωB97M-V": 367.2, "PBE0-D3(BJ)": 373.1, "r²SCAN-D4": 400.6, "ωB97M(2)": 401.3, "CCSD(T)": 406.5}, {"member": "ZrCl3(OMe)", "ωB97M-V": 478.2, "PBE0-D3(BJ)": 466.5, "r²SCAN-D4": 466.5, "ωB97M(2)": 487.5, "CCSD(T)": 490.5}, {"member": "HfCl3(OMe)", "ωB97M-V": 506.0, "PBE0-D3(BJ)": 491.0, "r²SCAN-D4": 491.0, "ωB97M(2)": 515.4, "CCSD(T)": 525.0}, {"member": "SiCl3(OMe)", "ωB97M-V": 488.2, "PBE0-D3(BJ)": 456.5, "r²SCAN-D4": 451.6, "ωB97M(2)": 493.9, "CCSD(T)": 496.0}, {"member": "GeCl3(OMe)", "ωB97M-V": 347.6, "PBE0-D3(BJ)": 331.2, "r²SCAN-D4": 325.6, "ωB97M(2)": 366.2, "CCSD(T)": 370.3}, {"member": "SnCl3(OMe)", "ωB97M-V": 293.9, "PBE0-D3(BJ)": 275.8, "r²SCAN-D4": 271.9, "ωB97M(2)": 308.8, "CCSD(T)": 310.0}], "agreement": {"margin": 4.0, "all methods": {"on_each_member's_sign": {"agree": 6, "disagree": 0}, "on_each_pair's_order": {"agree": 14, "disagree": 1}}, "PBE0-D3(BJ) against ωB97M-V": {"on_each_member's_sign": {"agree": 6, "disagree": 0}, "on_each_pair's_order": {"agree": 14, "disagree": 1}, "mean_difference": -14.5, "mean_absolute_difference_as_percent_of_the_mean_size": 4.0, "mean_absolute_difference_in_changes_between_members_as_percent_of_their_mean_size": 13.1}, "r²SCAN-D4 against ωB97M-V": {"on_each_member's_sign": {"agree": 6, "disagree": 0}, "on_each_pair's_order": {"agree": 14, "disagree": 1}, "mean_difference": -12.3, "mean_absolute_difference_as_percent_of_the_mean_size": 5.7, "mean_absolute_difference_in_changes_between_members_as_percent_of_their_mean_size": 24.3}, "ωB97M(2) against ωB97M-V": {"on_each_member's_sign": {"agree": 6, "disagree": 0}, "on_each_pair's_order": {"agree": 15, "disagree": 0}, "mean_difference": 15.3, "mean_absolute_difference_as_percent_of_the_mean_size": 3.7, "mean_absolute_difference_in_changes_between_members_as_percent_of_their_mean_size": 11.0}, "CCSD(T) against ωB97M-V": {"on_each_member's_sign": {"agree": 6, "disagree": 0}, "on_each_pair's_order": {"agree": 15, "disagree": 0}, "mean_difference": 19.5, "mean_absolute_difference_as_percent_of_the_mean_size": 4.7, "mean_absolute_difference_in_changes_between_members_as_percent_of_their_mean_size": 12.0}}}, {"quantity": "the length of the bond that breaks, in Å", "methods_and_checks": ["Relaxed in PBE0-D3(BJ), in the DFT code. On 33 measured gas-phase bond lengths, PBE0-D3(BJ) is off by a mean of 0.009 Å (0.5%), and passes the marks that were set beforehand."], "members": [{"member": "TiCl3(OMe)", "PBE0-D3(BJ)": 1.718}, {"member": "ZrCl3(OMe)", "PBE0-D3(BJ)": 1.863}, {"member": "HfCl3(OMe)", "PBE0-D3(BJ)": 1.86}, {"member": "SiCl3(OMe)", "PBE0-D3(BJ)": 1.607}, {"member": "GeCl3(OMe)", "PBE0-D3(BJ)": 1.738}, {"member": "SnCl3(OMe)", "PBE0-D3(BJ)": 1.932}]}]}